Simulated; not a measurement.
{"formula": "Ba4OF6", "space_group": "P4_2/nmc", "property": "relaxed structure and formation energy", "method": {"name": "r²SCAN", "program": "dft", "known_error": "On oxides and halides in our tests, it missed measured formation enthalpies by 0.07 eV per atom and volumes by 1% on average. Its competing phases and elements may have used any of our builds. Put on one zero, their energies agreed within 0.13 meV per atom in nine of ten, but about one magnetic run in fifty ended in another state."}, "notes": ["A learned potential took the relaxation's first steps, and DFT finished it. No distortion of lower symmetry was looked for, except any that an order of spins or orbitals brings, so the crystal may be unstable against one.", "The hull is built from a list of measured and predicted phases of these elements, in the same method. Most of those were relaxed by a learned potential and then loosely by DFT, which in a few left the potential's cell as it was.", "A label such as F1 counts that element's sites, in the structure's order.", "The formation energy is relative to bcc Ba, O₂ molecules and F₂ molecules.", "The relaxed crystal is itself among the listed phases, one from the Materials Project.", "The gap of a halide in r²SCAN is typically 25 to 35% too narrow, by our tests."], "caution": "Some of these results are doubtful; see the notes after them.", "values": {"formation_energy_eV_per_atom": -3.9, "energy_above_hull_meV_per_atom": 25, "cohesive_energy_eV_per_atom": 5.38, "band_gap_eV": 3.99, "gap_is_direct": true, "least_direct_gap_eV": 3.99, "density_g_per_cm3": 4.76, "volume_Å3_per_atom": 21.53, "magnetic_order": "none", "dimensions_of_bonding": 3, "is_polar": false, "nearest_neighbours_Å": {"Ba–O": 2.56, "Ba–F": 2.62}, "neighbours": {"Ba": "1 O at 2.56 Å and 6 F at 2.62 to 2.74 Å", "O": "4 Ba at 2.56 Å", "F1": "4 Ba (2 at 2.62 and 2 at 2.69 Å)", "F2": "4 Ba (2 at 2.68 and 2 at 2.74 Å)"}, "lowest_mixture_of_other_formulas": [{"formula": "BaF2", "space_group": "Fm-3m", "share_of_atoms": 0.818, "formation_energy_eV_per_atom": -4.183, "structure_is_from": "the Materials Project"}, {"formula": "BaO", "space_group": "Fm-3m", "share_of_atoms": 0.182, "formation_energy_eV_per_atom": -2.759, "structure_is_from": "the Materials Project"}], "energy_above_that_mixture_meV_per_atom": 25}, "structure": {"origin_choice": 2, "cell": {"a": 8.701, "c": 6.255}, "sites": [["Ba", "8g", 0.25, 0.0037, 0.0441], ["O", "2a", 0.75, 0.25, 0.75], ["F", "4d", 0.25, 0.25, 0.2851], ["F", "8f", 0.5276, 0.4724, 0.25]], "relaxed_in": "r²SCAN", "before_relaxation": {"source": "a calculated one from the Materials Project", "space_group": "P4_2/nmc", "origin_choice": 2, "cell": {"a": 8.748, "c": 6.288}, "sites": [["Ba", "8g", 0.25, 0.0039, 0.0431], ["O", "2a", 0.75, 0.25, 0.75], ["F", "4d", 0.25, 0.25, 0.2828], ["F", "8f", 0.5278, 0.4722, 0.25]]}}, "notes_on_the_results": {"notes": ["Through its 1 O and 6 F, Ba shares edges with 9 Ba, and corners with 3 Ba.", "Learned potentials relaxed some other structures of this formula and put them higher, and DFT didn't calculate them, so one may still be lower. The nearest is in space group P6_3mc, and is estimated to lie about 30 meV per atom higher.", "No moments survive from a start with parallel spins.", "The band gap is direct, at Γ. The valence bands are as high at a point near k = (0, 0, 0.24), to within 0.01 eV. Here k is in the reciprocal axes of the conventional cell."]}, "run_times": {"relaxation_and_ground_state": ["The learned potential PET-MAD, first guess at the structure, which DFT may not use (22 atoms): 12 s on 4 vCPUs (Intel Xeon).", "r²SCAN single point, 2 runs (22 atoms): 17 s (72 k-points) and 19 s (24 k-points, spin-polarised) on 4 vCPUs (AMD EPYC).", "r²SCAN relaxation (22 atoms, 24 k-points, 4 steps): 17 s on 4 vCPUs (AMD EPYC).", "r²SCAN single point with band energies (22 atoms, 24 k-points, bands at 59 k-points): 13 s on 16 vCPUs (AMD EPYC).", "r²SCAN single point with band energies (22 atoms, 24 k-points, bands at 14 k-points): 20 s on 4 vCPUs (AMD EPYC).", "Together these used 9.1 vCPU-minutes."]}}